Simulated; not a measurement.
{"formula": "ZrRuAs", "space_group": "P-62m", "property": "surface energy and work function", "of": {"face": "(1 1 -2 1)", "terminations": ["2 As, with 2 Zr at 0.21 Å beneath it as cut", "RuAs, with Zr at 0.43 Å beneath it as cut"]}, "method": {"name": "r²SCAN on a slab", "program": "dft", "known_error": "In our r²SCAN tests, work functions were 0.2 eV too low on average and up to 0.7 (37 faces of 16 crystals), and five elements' mean surface energies within 21% of measurement; compounds' are untested."}, "notes": ["The surface stress is rough: in our test on one face of a metal, it went from 0.8 to 1.9 N/m with the mesh and the thickness.", "The cut breaks 15.4 Zr–Ru (2.97 to 3.10 Å), 12.0 Zr–As (2.76 to 2.79 Å), 8.5 Ru–As (2.54 Å), 6.8 Zr–Zr (3.42 Å) and 3.4 Ru–Ru (2.79 Å) bonds per nm², for the two new faces together.", "The slab's two sides differ, so its energy and stress are their means, and any pair of numbers is in the order of the terminations.", "The slab is bare and stoichiometric. A learned potential (PET-OMat) chose its cut and starting positions, from which r²SCAN relaxed it, with its middle held. A reconstruction may have been missed, and no other thickness was tried."], "caution": "The crystal's structure or ground state is in some doubt; see the notes after the results.", "values": {"mean_surface_energy_J_per_m2": 1.47, "work_function_eV": [3.92, 4.07], "mean_tensile_surface_stress_averaged_over_directions_N_per_m": 1.5, "outer_atoms_move_out_from_slab_middle_A": [{"As": 0.11}, {"As": 0.09, "Ru": -0.48}]}, "structure": {"cell": {"a": 6.59, "c": 3.926}, "sites": [["Zr", "3f", 0.4182, 0, 0], ["Ru", "3g", 0.7559, 0, 0.5], ["As", "1a", 0, 0, 0], ["As", "2d", "1/3", "2/3", 0.5]], "relaxed_in": "r²SCAN", "starting_structure": "a calculated one from the Materials Project", "slab": {"atoms": 45, "thickness_A": 12.6, "surface_cell": {"a": 7.67, "b": 7.67, "gamma": 96.1}}}, "ground_state": {"method": "r²SCAN", "program": "dft", "energy_above_hull_meV_per_atom": 7, "magnetic_order": "none"}, "notes_on_the_results": {"notes": ["The remaining notes are on the crystal's structure and ground state.", "The crystal lies 7 meV per atom above another structure of this formula, one built by analogy with a form of ZrRuP, in space group Pnma."]}, "run_times": {"this_property": ["The learned potential PET-OMat, first guess at the structure, which DFT may not use (9 atoms): 9 s on 4 vCPUs (AMD EPYC).", "The learned potential PET-OMat, screening and relaxations of candidate slabs, 3 runs (at most 112 atoms): from 27 s (1 face) to 5.1 min (11 faces) on 16 vCPUs, summing to 7.0 min.", "r²SCAN relaxation in a fixed cell, 4 runs (cell with vacuum): from 38 s (27 atoms, 36 k-points, 5 steps) to 2.8 min (54 atoms, 25 k-points, 9 steps) on 16 vCPUs (AMD EPYC), summing to 7.3 min.", "r²SCAN single point, 5 runs: from 27 s (27 atoms, 81 k-points, cell with vacuum) to 5.4 min (54 atoms, 64 k-points, cell with vacuum) on 16 vCPUs (AMD EPYC), summing to 10 min.", "r²SCAN single point, 3 runs (9 atoms): from 36 s (1,377 k-points) to 2.2 min (1,664 k-points) on 4 vCPUs (AMD EPYC), summing to 4.8 min.", "Together these used 6.8 vCPU-hours.", "These runs were for 4 cuts of its faces together."]}}